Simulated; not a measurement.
{"formula": "Fe3Te2Se", "space_group": "Cmm2", "property": "effective masses", "method": {"name": "r²SCAN+rVV10 without spin–orbit coupling or phonons, as the bare bands' conductivity masses, averaged over each edge's carriers at 300 K", "program": "The DFT code and BoltzTraP2 26.3.1"}, "notes": ["The layers lie in the ab plane.", "A carrier's mass is the harmonic mean over directions.", "The distance to the next band is the least at one k-point, among the states within 0.1 eV of the edge.", "The moments are held in their order, which a real crystal may have lost at 300 K. Another order, even of nearly the same energy, can halve or double a heavy mass.", "Values are capped at 50 mₑ. A heavier mass is only rough, and the interpolation's noise can make it far too light.", "The remaining notes are on the crystal's structure and ground state.", "In square sheets of Fe in tetrahedra, r²SCAN gives moments that are too large, and often a gap. Real crystals with such sheets are mostly metals, with smaller moments or, as in FeSe and LiFeAs, no magnetic order.", "r²SCAN+rVV10 can choose the wrong magnetic order, or give one to a crystal that really has none."], "caution": "Some of these results are doubtful; see the notes after them.", "structure": {"cell": {"a": 5.462, "b": 5.805, "c": 17.934}, "sites": [["Fe", "4c", 0.25, 0.25, 0], ["Fe", "4c", 0.25, 0.25, 0.3255], ["Fe", "4c", 0.25, 0.25, 0.651], ["Te", "2a", 0, 0, 0.2318], ["Te", "2a", 0, 0, 0.5575], ["Te", "2a", 0, 0, 0.9062], ["Te", "2b", 0, 0.5, 0.7448], ["Se", "2b", 0, 0.5, 0.0777], ["Se", "2b", 0, 0.5, 0.4032]], "relaxed_in": "r²SCAN+rVV10", "starting_structure": "a calculated one from the Materials Project"}, "values": {"electron_mass_mₑ": 3.9, "electron_masses_by_direction_mₑ": {"along a": 1.9, "along b": 4.5, "along c": 30}, "electron_mass_within_layers_mₑ": 2.7, "electron_density_of_states_mass_mₑ": 5.8, "effective_density_of_conduction_states_at_300_K_per_cm3": 3.5e+20, "distance_to_the_next_conduction_band_of_its_spin_eV": 0.0, "hole_mass_mₑ": 1.3, "hole_masses_by_direction_mₑ": {"along b": 0.73, "along a": 1.1, "along c": "over 50"}, "hole_mass_within_layers_mₑ": 0.88, "hole_density_of_states_mass_mₑ": 1.6, "effective_density_of_valence_states_at_300_K_per_cm3": 5.1e+19, "distance_to_the_next_valence_band_of_its_spin_eV": 0.15}, "ground_state": {"method": "r²SCAN+rVV10", "program": "dft", "energy_above_hull_meV_per_atom": 1, "magnetic_order": "antiferromagnetic"}, "notes_on_the_results": {"notes": ["Holes: 0.73 mₑ along b, 1.11 along a and 7600 along c, with a harmonic mean of 1.32. Within the layers the mass runs from 0.73 mₑ along b to 1.11 along a, with a harmonic mean of 0.88. Their density-of-states mass, with all bands and valleys, is 1.60 mₑ. At the edge's own wavevector, the next band of its spin lies 0.17 eV lower. Among the states within 0.1 eV of the edge, that vertical distance falls to about 0.15 eV.", "The gap of these bands, 0.39 eV, is well under HSE06's, 1.09, but HSE06 can overstate the gaps of such compounds, so either may be the nearer.", "The real crystal may be a metal, without these band edges.", "The magnetic cell is twice as large as the crystal's primitive cell. That folds the bands, so the next band can be the same one, brought from another wavevector.", "The remaining notes are on the crystal's structure and ground state.", "The crystal's relaxation began in space group P4mm with 12 atoms in the primitive cell, and didn't keep that symmetry.", "The ground state's band edges weren't searched for again with spin–orbit coupling, so its gap with that may be too wide."], "on_the_method": {"known_error": "We have no test on magnets or on bands as narrow as its electrons', whose masses depend strongly on the functional, and whose real carriers often hop as small polarons."}}, "run_times": {"this_property": ["r²SCAN+rVV10 single point with band energies, 6 runs (24 atoms, 96 k-points, spin-polarised): from 36 s (bands at 24 k-points) to 6.6 min (bands at 320 k-points) on 16 vCPUs, summing to 19 min.", "BoltzTraP2, band interpolation and Boltzmann transport (24 atoms, 22 bands, 317 irreducible k-points): 6 s on 4 vCPUs (AMD EPYC).", "Together these used 5.1 vCPU-hours."]}}